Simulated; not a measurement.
{"formula": "LaMnInSe3", "space_group": "P2_1/m", "property": "magnetic ordering temperature, exchange couplings and magnons", "method": {"name": "r²SCAN linear response, with a classical Monte Carlo", "program": "The DFT code and UppASD 6.0.2"}, "notes": ["The spins are turned slightly, with all the electrons free to relax, and the energy is mapped on E = −Σ J e·e over pairs of unit vectors, so a positive J favours parallel spins.", "The magnons are from linear spin-wave theory without anisotropy.", "The Curie–Weiss temperature is much rougher than an ordering temperature, and can have the wrong sign where couplings compete.", "A coupling's neighbours are the number of such pairs that an atom of its first site has, on average.", "With the same couplings, quantum spins S would have mean-field and Curie–Weiss temperatures (S + 1)/S times as large as these classical ones.", "The remaining notes are on the crystal's structure and ground state.", "Without a U, the gap in r²SCAN+rVV10 of a compound with moments on an open d shell can be several times too narrow.", "r²SCAN+rVV10 can choose the wrong magnetic order, or give one to a crystal that really has none."], "structure": {"cell": {"a": 7.703, "b": 4.303, "c": 10.057, "beta": 98.19}, "sites": [["La", "2e", 0.2364, 0.25, 0.4151], ["Mn", "2e", 0.9668, 0.25, 0.8909], ["In", "2e", 0.6178, 0.25, 0.1665], ["Se", "2e", 0.0385, 0.25, 0.6571], ["Se", "2e", 0.2034, 0.25, 0.0892], ["Se", "2e", 0.5145, 0.25, 0.6577]], "relaxed_in": "r²SCAN+rVV10", "starting_structure": "a calculated one from the Open Quantum Materials Database"}, "values": {"neel_temperature_K": 60, "mean_field_temperature_K": 499, "curie_weiss_temperature_K": -795, "model_keeps_the_order": true, "magnon_bandwidth_meV": 38, "fastest_magnon_speed_km_per_s": 13, "slowest_magnon_speed_km_per_s": 5.3, "mean_spins_with_what_they_induce_μB": {"Mn": 4.86}, "chief_couplings": [{"pair": "Mn–Mn", "distance_Å": 3.06, "neighbours": 2, "spins": "opposed", "J_meV": -81.0}, {"pair": "Mn–Mn", "distance_Å": 4.3, "neighbours": 2, "spins": "parallel", "J_meV": -18.3}, {"pair": "Mn–Mn", "distance_Å": 7.7, "neighbours": 2, "spins": "opposed", "J_meV": -0.9}, {"pair": "Mn–Mn", "distance_Å": 8.24, "neighbours": 2, "spins": "opposed", "J_meV": -1.5}]}, "ground_state": {"method": "r²SCAN+rVV10", "program": "dft", "energy_above_hull_meV_per_atom": 65, "magnetic_order": "antiferromagnetic"}, "notes_on_the_results": {"notes": ["In this calculation it is an insulator.", "All of one atom's couplings add up to: Mn +129 meV. In such a sum each counts as positive where it favours this order. The model fades them out between 7 and 14 Å, and each sum is of the faded ones, though the chief couplings are given whole. In the model, parallel spins lie 167 meV per spin above this order, with the structure held.", "In the model this order is stable against every small turn, so no spiral, canting or other order lies lower.", "The response is on a k-mesh of 30 points, with a smearing of 0.05 eV.", "For Cr, Mn, Fe and Ni, r²SCAN's couplings are usually too strong (judging by Alaei et al., arXiv:2504.15764). Classical spins order too low, which partly hides that in the temperature."]}, "run_times": {"this_property": ["r²SCAN single point (24 atoms, 24 k-points, spin-polarised, light settings): 14 s on 16 vCPUs (AMD EPYC).", "r²SCAN single point with exchange couplings (24 atoms, 30 k-points, spin-polarised): 5.1 min on 16 vCPUs (Intel Xeon).", "UppASD, classical Heisenberg Monte Carlo temperature scan with the model's ground state and spin waves (4 spins and 144 couplings per cell, supercells of some thousands of spins): 1.9 min on 2 vCPUs (AMD EPYC).", "Together these used 89 vCPU-minutes."]}}